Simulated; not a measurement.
{"formula": "NbFe4Pt5", "space_group": "P4/mmm", "property": "magnetic ground state among collinear orders", "method": {"name": "r²SCAN", "program": "dft", "known_error": "On metals of V to Ni other than oxides and halides in our tests, it told rightly whether a magnet has a net moment or is an antiferromagnet in 82 of 96, made strong magnets' net moments 14% too large on average, and gave moments to 13 of 22 that have no magnetic order. Its competing phases and elements may have used any of our builds. Put on one zero, their energies agreed within 0.13 meV per atom in nine of ten, but about one magnetic run in fifty ended in another state."}, "notes": ["The moments are spins alone, and a site's is that within a sphere whose radius is about 0.4 of its atom's shortest bond.", "A label such as Fe1 counts that element's sites, in the structure's order.", "The values with spin–orbit coupling rest on a further run, with no atom moved and the spins started along c. All the others leave it out.", "r²SCAN puts the magnetic metals Cr, Fe and Co too low in energy beside many of their compounds, so one that has been made can seem unstable, most of all where that element is among its competing phases.", "Plain r²SCAN's moments in the antiferromagnetic metals that we tested were about right where the measured ones are large, but 1 to 2 μB too high where those are about 2 μB or less. Plain r²SCAN also gives moments, small or large, to many metals that have no magnetic order."], "caution": "Some of these results are doubtful; see the notes after them.", "structure": {"cell": {"a": 2.758, "c": 18.899}, "sites": [["Nb", "1a", 0, 0, 0], ["Fe", "2g", 0, 0, 0.2076], ["Fe", "2g", 0, 0, 0.4026], ["Pt", "1d", 0.5, 0.5, 0.5], ["Pt", "2h", 0.5, 0.5, 0.1081], ["Pt", "2h", 0.5, 0.5, 0.305]], "relaxed_in": "r²SCAN", "starting_structure": "a calculated one from the Alexandria database"}, "values": {"magnetic_order": "antiferromagnetic", "kind_of_order_is_decided_in_this_method": false, "net_moment_μB_per_formula_unit": 0.0, "site_moments_μB": {"Fe1": [3.29, -3.29], "Fe2": [3.31, -3.31], "Pt1": [0.43, -0.43], "Pt2": [0.22, -0.22], "Pt3": [0.41, -0.41]}, "with_spin_orbit": {"sizes_of_spin_moments_μB": {"Fe": 3.3, "Pt": {"from": 0.21, "to": 0.42}}}, "without_it_on_the_same_k_points": {"sizes_of_spin_moments_μB": {"Fe": 3.31, "Pt": {"from": 0.22, "to": 0.43}}}, "list_of_orders": [{"order": "the ground state's order (spins opposed in none of the Fe1–Fe1 pairs at 2.76 Å, none of the Fe1–Fe2 pairs at 3.67 Å, none of the Fe2–Fe2 pairs at 3.67 Å and all of the Fe1–Fe1 pairs at 7.83 Å)", "energy_meV_per_magnetic_atom": -11.5}, {"order": "spins opposed in none of the Fe1–Fe1 pairs at 2.76 Å, half of the Fe1–Fe2 pairs at 3.67 Å, none of the Fe2–Fe2 pairs at 3.67 Å and all of the Fe1–Fe1 pairs at 7.83 Å", "energy_meV_per_magnetic_atom": -8.6}, {"order": "spins opposed in none of the Fe1–Fe1 pairs at 2.76 Å, all of the Fe1–Fe2 pairs at 3.67 Å, all of the Fe2–Fe2 pairs at 3.67 Å and all of the Fe1–Fe1 pairs at 7.83 Å", "energy_meV_per_magnetic_atom": -8.2}, {"order": "parallel spins", "energy_meV_per_magnetic_atom": 0}, {"order": "spins opposed in all of the Fe1–Fe1 pairs at 2.76 Å, all of the Fe1–Fe2 pairs at 3.67 Å, all of the Fe2–Fe2 pairs at 3.67 Å and all of the Fe1–Fe1 pairs at 7.83 Å", "energy_meV_per_magnetic_atom": 79}]}, "ground_state": {"method": "r²SCAN", "program": "dft", "energy_above_hull_meV_per_atom": 34}, "notes_on_the_results": {"notes": ["By their coarse meshes of k-points, the list's energies can be several meV off.", "The magnetic order is undecided, since the lowest states are too close to rank with confidence. One of them has a net moment of 7.1 μB per formula unit, and the values are for another. Spins are parallel out to 7.80 Å, and opposed in all of the Fe1–Fe1 pairs at 7.85 Å and in none of the Fe1–Fe2 pairs at 7.87 Å.", "This is the lowest state found from 28 collinear starts. The list's distances and energies, per Fe, are from rougher runs with fewer k-points, on the structure relaxed from parallel spins. With the two compared states relaxed and with the full k-points, this state lies 9.3 meV per Fe below parallel spins. The list leaves out further states, from −6.8 up."]}}